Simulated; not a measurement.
{"material": "amorphous Si₅₂B₂₉P₁₉ oxide", "family": "silicate glasses and oxynitrides", "design": {"base": "Si", "second": "B", "second_percent": 29, "third": "P", "third_percent": 19, "fourth": null, "fourth_percent": 0, "nitrogen": 0}, "nominal_atomic_percent": {"B": 9.83, "O": 66.1, "P": 6.44, "Si": 17.63}, "method": "The learned potential PET-MAD-S 1.6 cooled 6 melts of about 99 atoms (starting temperature 4300 to 4500 K) at 120 K/ps, with its pressure corrected to DFT's, to 45% of their starting temperature, and then to 300 K in a few ps. r²SCAN+rVV10 then relaxed each glass's atoms and volume at 0 K. Springs kept the hot anions from pairing. So fast a quench leaves more disorder than a real glass has, and the composition may really crystallise or unmix. VASP then calculated the cells in r²SCAN+rVV10 at one k-point, without spin. A learned potential proposes how the ions follow a strain or a field, and directions in which it slides are pinned. That can leave one cell's modulus a fifth too high. The moduli are Voigt's averages, an upper bound. Neighbours are counted within 1.32 times the cation's usual distance to its three nearest anions, and their means are over the cations. The mean bond length averages each kind of bond's median. The formation energy is from the elements' crystals and molecules, with no correction. The electrons' responses are plain r²SCAN's. The spectrum is of independent electrons on a finer mesh, with the empty bands raised by HSE06's shift. Tauc's line is fitted where α is 30,000 to 200,000 per cm, and no gap is given where it ends well below the cells' lowest transitions. The index is at 633 nm, from ε∞ in a finite field, with that spectrum's dispersion.", "check_against_measurements": {"summary": "Against measurements on dense films and bulk glasses of oxides and oxynitrides, this method's mean error, and its root-mean-square error in a change, were: density 1% low and 5% (45 cases); Young's modulus 18% low and 21% (29 cases); index 1% high and 3% (34 cases); dielectric constant κ 3% low and 37% (76 cases); Tauc gap 13% low and 23% (31 cases, and 1 with no value). Over amorphous materials of all sorts, they were 1% high and 2% for 50 bond lengths, and 1% high and 13% for 53 coordination numbers. No formation energy or thermal conductivity was compared.", "properties": {"density": {"bar": "met", "least_change_taken_as_resolved": "12%"}, "Young's modulus": {"bar": "missed, with an error in a change of 21% (23% among films), against a bar of 11% and 64% for predicting no change", "least_change_taken_as_resolved": "26%"}, "refractive index": {"bar": "missed, with an error in a change of 4.1% among films, against a bar of 3.5% and 19% for predicting no change", "least_change_taken_as_resolved": "7%"}, "dielectric constant κ": {"bar": "missed, with an error in a change of 37% (45% among films), against a bar of 15% and 90% for predicting no change", "least_change_taken_as_resolved": "45%"}, "Tauc gap": {"bar": "missed, with an error in a change of 23%, against a bar of 9% and 39% for predicting no change", "least_change_taken_as_resolved": "26%"}, "mean bond length": {"bar": "missed, with an error in a change of 2.7% among films, against a bar of 2% and 22% for predicting no change", "least_change_taken_as_resolved": "4%"}, "mean coordination number": {"bar": "missed, with an error in a change of 13% (15% among films), against a bar of 10% and 69% for predicting no change", "least_change_taken_as_resolved": "17%"}}}, "density_g_per_cm3": {"mean": 2.25, "standard_error": 0.029, "cells": 6}, "youngs_modulus_gpa": {"mean": 55.759, "standard_error": 5.226, "cells": 6}, "refractive_index": {"mean": 1.484, "standard_error": 0.009, "cells": 4}, "static_dielectric_constant": {"mean": 3.974, "standard_error": 0.063, "cells": 4}, "tauc_gap_ev": {"mean": 7.779, "standard_error": 0.094, "cells": 4}, "mean_coordination": {"mean": 3.771, "standard_error": 0.026, "cells": 6}, "mean_bond_length_angstrom": {"mean": 1.546, "standard_error": 0.001, "cells": 6}, "formation_energy_ev_per_atom": {"mean": -2.698, "standard_error": 0.004, "cells": 6}, "neighbours": {"B": {"O": {"number": 3.172, "median_distance_angstrom": 1.376}}, "O": {"B": {"number": 0.469, "median_distance_angstrom": 1.376}, "P": {"number": 0.388, "median_distance_angstrom": 1.55}, "Si": {"number": 1.077, "median_distance_angstrom": 1.619}}, "P": {"O": {"number": 4.0, "median_distance_angstrom": 1.55}}, "Si": {"O": {"number": 4.019, "median_distance_angstrom": 1.619}}}, "spectrum": {"note": "Near and below the gap it includes the defect states that so fast a quench leaves.", "photon_energy_ev": [6.8, 7.3, 7.8, 8.3, 8.8, 9.3, 9.8, 10.3, 10.8], "epsilon_2": [0.002, 0.009, 0.033, 0.096, 0.223, 0.482, 0.85, 1.403, 1.713]}, "notes_on_the_results": {"remarks": ["HSE06's highest filled and lowest empty levels at Γ, which may be a defect's, lie 7.17, 6.48, 6.22, 7.03 eV apart in the cells. It puts the six levels on each side of the gap 1.15 eV further apart, on average, than r²SCAN does.", "Tauc's line is fitted to the cells' mean r²SCAN spectrum of independent electrons, raised by that much, where α is 30,000 to 200,000 cm⁻¹. α first reaches 10,000 cm⁻¹ at 7.90 eV and 100,000 cm⁻¹ at 9.20 eV.", "The cells' own indices are 1.474, 1.485, 1.469, 1.509, and those cells' mean density is 2.246 g/cm³."]}, "run_times": ["melt and quench on the learned potential PET-MAD-S 1.6, 6 runs (97 to 100 atoms): 4,213 to 5,245 s each on 4 vCPUs (AMD EPYC).", "r²SCAN+rVV10 relaxation in VASP, 6 runs (97 to 100 atoms): 177 to 866 s each on 16 vCPUs (AMD EPYC, Intel Xeon).", "r²SCAN response to a field in VASP, 4 runs (97 to 100 atoms): 614 to 1,838 s each on 16 vCPUs (AMD EPYC, Intel Xeon).", "r²SCAN response to a field in VASP (again, by damped steps, as the Born charges had missed their sum rule), 3 runs (97 to 100 atoms): 1,169 to 1,721 s each on 16 vCPUs (AMD EPYC, Intel Xeon).", "r²SCAN+rVV10 force constants in VASP, 4 runs (97 to 100 atoms): 558 to 692 s each on 16 vCPUs (AMD EPYC, Intel Xeon).", "r²SCAN+rVV10 elastic constants in VASP, 6 runs (97 to 100 atoms): 567 to 1,088 s each on 16 vCPUs (AMD EPYC, Intel Xeon).", "HSE06 levels in VASP, 4 runs (97 to 100 atoms): 81 to 156 s each on 16 vCPUs (AMD EPYC, Intel Xeon).", "r²SCAN optical spectrum in VASP, 4 runs (97 to 100 atoms): 482 to 567 s each on 16 vCPUs (AMD EPYC, Intel Xeon)."]}